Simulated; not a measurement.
{"formula": "RbPbTmCl6", "space_group": "P312", "property": "refractive index and optical absorption", "method": {"name": "r²SCAN+rVV10 by independent particles, moved to HSE06's gap, without excitons, local fields, phonons or spin–orbit coupling", "program": "Our DFT code (and our DFT code for the ground state's spin–orbit coupling)", "known_error": "We have no test with 4f electrons held in the core, and in our tests on 54 other crystals with direct gaps over 1.2 eV, it missed the refractive index measured below the gap by 3% on average."}, "notes": ["The 4f electrons of Tm are held in the core, so every transition from or to them is missing, and the real crystal can absorb light below these onsets.", "The onsets share the error of HSE06's gap. In our tests on ten halides of Tl or Pb, HSE06 without spin–orbit coupling missed the measured gap by 0.3 eV on average, either way.", "In our tests on five halides of Tl or Pb, HSE06's gap with the coupling was 0.4 to 1.0 eV narrower than the measured one.", "The remaining notes are on the crystal's structure and ground state.", "Tm is calculated as trivalent, with its 4f electrons held in the core, so their moment and levels are left out. Its PAW file is pslibrary's, regenerated with an added f projector that was set by agreement with VASP.", "Tm's empty 4f level may really lie below the conduction band, and narrow the gap.", "The gap in r²SCAN+rVV10 is usually too narrow, unless a real 4f level lies inside it.", "With spin–orbit coupling a gap in r²SCAN+rVV10 is usually too narrow, so it needn't be nearer the real one than the gap without."], "values": {"refractive_index_at_long_wavelengths": 1.74, "electronic_permittivity": 3.03, "refractive_index_at_589_nm": 1.78, "refractive_index_at_589_nm_by_polarisation": {"across c": 1.79, "along c": 1.74}, "birefringence_at_long_wavelengths": 0.046, "birefringence_at_589_nm": 0.052, "abbe_number": 30, "onset_of_direct_absorption_at_1_per_μm_eV": 5.63, "onset_above_band_gap_eV": 0.13, "onset_of_direct_absorption_at_10_per_μm_eV": 5.68, "direct_absorption_at_589_nm_per_μm": 0, "efficiency_of_an_ideal_solar_cell_0.5_μm_thick_by_direct_absorption_percent": 0.0}, "structure": {"cell": {"a": 7.235, "c": 6.604}, "sites": [["Rb", "1a", 0, 0, 0], ["Pb", "1d", "1/3", "2/3", 0.5], ["Tm", "1f", "2/3", "1/3", 0.5], ["Cl", "6l", 0.3866, 0.0295, 0.7285]], "relaxed_in": "r²SCAN+rVV10", "starting_structure": "a calculated one from the Alexandria database"}, "ground_state": {"method": "r²SCAN+rVV10", "program": "Our DFT code, and our DFT code for spin–orbit coupling", "energy_above_hull_meV_per_atom": 42, "magnetic_order_without_4f_moments": "none"}, "notes_on_the_results": {"notes": ["Every transition is moved up by 0.61 eV, which makes the least direct gap 5.63 eV, as in HSE06. The band gap in HSE06 is 5.50 eV, and without phonons nothing is absorbed between the two.", "The transition across r²SCAN+rVV10's least direct gap, at A, is allowed: its Kane energy 2|p|²/m is 1.26 eV, as a mean over polarisations (0.00 across c and 3.8 along c).", "The polarisations' onsets lie close together: their spread, from where one reaches 1 per μm to where all do, is 0.06 eV.", "Up to 13 eV, the mean ε₂, smoothed by 0.1 eV, has peaks of 5.4 at 6.1 eV, 5.6 at 7.6 eV, 2.9 at 10.9 eV and 3.0 at 12.3 eV.", "The mean indices, the absorption, its onsets and the efficiency are from n and k averaged over the three principal polarisations, whose permittivities are the eigenvalues of the complex tensor. The electronic permittivity is the mean of those eigenvalues in the static limit, and so needn't be the mean index squared.", "Spin–orbit coupling, which is left out, narrows the least direct gap by an estimated 0.99 eV, and may move the onsets by as much. That estimate is from r²SCAN's gaps with and without the coupling, in our DFT code.", "The remaining notes are on the crystal's structure and ground state.", "The earlier builds can't add it with PAW files that hold 4f electrons in the core. The two runs' gaps are 4.02 eV with the coupling and 4.88 eV without it, and the gap that is given adds that change to the ground state's own."]}, "run_times": {"this_property": ["Our DFT code, HSE06 single point with band energies (9 atoms, 3×3×3 k-mesh, bands at 6 k-points): 2.2 min on 16 vCPUs (Intel Xeon).", "Our DFT code, r²SCAN+rVV10 single point with independent-particle optics (9 atoms, 80 k-points, 95 bands, k·p interpolation between the k-points): 54 s on 4 vCPUs (Intel Xeon).", "Our DFT code, r²SCAN+rVV10 single point with independent-particle optics (9 atoms, 80 k-points, 1 k-point for the optics, 34 empty bands): 34 s on 4 vCPUs (Intel Xeon).", "Together these used 41 vCPU-minutes."]}}